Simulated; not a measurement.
{"formula": "Sr2IrZn", "space_group": "Amm2", "property": "relaxed structure and formation energy", "method": {"name": "r²SCAN", "program": "our DFT code", "known_error": "On alloys and other crystals with few anions or none in our tests, it missed measured formation enthalpies by 0.05 eV per atom and volumes by 1.5% on average. Its competing phases and elements may have used any of our builds. Put on one zero, their energies agreed within 0.13 meV per atom in nine of ten, but about one magnetic run in fifty ended in another state."}, "notes": ["A learned potential took the relaxation's first steps, and DFT finished it. No distortion of lower symmetry was looked for, except any that an order of spins or orbitals brings, so the crystal may be unstable against one.", "The values with spin–orbit coupling rest on a further run, with no atom moved. All the others leave it out. In our tests on six compounds, our DFT code and VASP differed by 0.01 eV per atom on average in the coupling's effect on the formation energy.", "The hull is built from a list of measured and predicted phases of these elements, in the same method. Most of those were relaxed by a learned potential and then loosely by DFT, which in a few left the potential's cell as it was.", "In our tests the cohesive energies of 22 transition metals missed by 0.4 eV per atom on average, and a compound carries its elements' errors in proportion.", "The states at the Fermi level are averaged over about 0.1 eV.", "A label such as Sr1 counts that element's sites, in the structure's order.", "The formation energy is relative to fcc Sr (ferromagnetic in r²SCAN, unlike the real metal; the moments lower that metal by about 8 meV per Sr atom), fcc Ir and hcp Zn."], "structure": {"cell": {"a": 4.397, "b": 4.55, "c": 11.13}, "sites": [["Sr", "2a", 0, 0, 0], ["Sr", "2b", 0.5, 0, 0.2827], ["Ir", "2a", 0, 0, 0.6934], ["Zn", "2b", 0.5, 0, 0.5902]], "relaxed_in": "r²SCAN", "before_relaxation": {"source": "a calculated one from the Alexandria database", "space_group": "Amm2", "cell": {"a": 4.456, "b": 4.537, "c": 11.21}, "sites": [["Sr", "2a", 0, 0, 0], ["Sr", "2b", 0.5, 0, 0.2826], ["Ir", "2a", 0, 0, 0.6952], ["Zn", "2b", 0.5, 0, 0.5889]]}}, "values": {"formation_energy_eV_per_atom": -0.298, "energy_above_hull_meV_per_atom": 51, "cohesive_energy_eV_per_atom": 3.34, "band_gap_eV": 0.0, "states_at_fermi_level_per_eV_per_atom": 0.43, "unenhanced_sommerfeld_coefficient_mJ_per_K2_per_mol_of_atoms": 1.02, "density_g_per_cm3": 6.46, "volume_Å3_per_atom": 27.83, "magnetic_order": "none", "formation_energy_with_spin_orbit_eV_per_atom": -0.277, "band_gap_with_spin_orbit_eV": 0.0, "states_at_fermi_level_with_spin_orbit_per_eV_per_atom": 0.48, "dimensions_of_bonding": 3, "is_polar": true, "nearest_neighbours_Å": {"Ir–Zn": 2.48, "Sr–Ir": 3.13, "Sr–Zn": 3.13}, "neighbours": {"Sr1": "3 Ir (2 at 3.13 and 1 at 3.41 Å), 4 Zn at 3.32 Å and 6 Sr (2 at 3.84 and 4 at 3.98 Å)", "Sr2": "3 Zn (2 at 3.13 and 1 at 3.42 Å), 4 Ir at 3.32 Å and 6 Sr (2 at 3.84 and 4 at 3.98 Å)", "Ir": "2 Zn at 2.48 Å (125° apart) and 7 Sr (2 at 3.13, 4 at 3.32 and 1 at 3.41 Å)", "Zn": "2 Ir at 2.48 Å (125° apart) and 7 Sr (2 at 3.13, 4 at 3.32 and 1 at 3.42 Å)"}, "lowest_mixture_of_other_formulas": [{"formula": "Sr3IrZn2", "space_group": "Pnma", "share_of_atoms": 0.75, "formation_energy_eV_per_atom": -0.308, "structure_is_from": "Alexandria"}, {"formula": "SrIr", "space_group": "P6_3/mmc", "share_of_atoms": 0.25, "formation_energy_eV_per_atom": -0.361, "structure_is_by_analogy": true}], "energy_above_that_mixture_meV_per_atom": 23}, "notes_on_the_results": {"notes": ["The crystal lies 51 meV per atom above another structure of this formula, one from OQMD in space group R3m. That structure has a formation energy of −0.349 eV per atom and 32.7 Å³ per atom, and is listed with 4 atoms in its primitive cell. On its own mesh of k-points, that structure's gap is zero in r²SCAN.", "No lower state came from starting with parallel or opposed spins."]}, "run_times": {"relaxation_and_ground_state": ["The learned potential PET-MAD, first guess at the structure, which DFT may not use (4 atoms): 12 s on 4 vCPUs (Intel Xeon).", "Our DFT code, r²SCAN single point, 9 runs: from 6 s (4 atoms, 288 k-points, light settings) to 17 s (8 atoms, 144 k-points, spin-polarised, light settings) on 4 vCPUs (AMD EPYC), summing to 1.8 min.", "Our DFT code, r²SCAN relaxation (4 atoms, 320 k-points, 6 steps): 15 s on 4 vCPUs (AMD EPYC).", "Our DFT code, r²SCAN relaxation (4 atoms, 1,944 k-points, 4 steps): 17 s on 16 vCPUs (AMD EPYC).", "Our DFT code, r²SCAN single point with band energies (4 atoms, 420 k-points, bands at 351 k-points): 13 s on 4 vCPUs (AMD EPYC).", "Our DFT code, r²SCAN single point with density of states (4 atoms, 1,664 k-points): 11 s on 16 vCPUs (AMD EPYC).", "Our DFT code, r²SCAN+SOC single point with density of states (4 atoms, 1,664 k-points): 27 s on 16 vCPUs (AMD EPYC).", "Together these used 25 vCPU-minutes."]}}